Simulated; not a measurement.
{"formula": "Mo9Se11", "space_group": "Cmcm", "property": "surface energy and work function", "of": {"face": "(0 1 0)", "termination": "Se, with 2 Se at 0.36 Å beneath it as cut"}, "method": {"name": "r²SCAN on a slab", "program": "dft", "known_error": "In our r²SCAN tests, work functions were 0.2 eV too low on average and up to 0.7 (37 faces of 16 crystals), and five elements' mean surface energies within 21% of measurement; compounds' are untested."}, "notes": ["The surface stress is rough: in our test on one face of a metal, it went from 0.8 to 1.9 N/m with the mesh and the thickness.", "The cut breaks 3.0 Mo–Se (2.66 Å) bonds per nm², for the two new faces together.", "The slab is bare and stoichiometric. A learned potential (PET-OMat) chose its cut and starting positions, from which r²SCAN relaxed it. A reconstruction may have been missed, and no other thickness was tried.", "The remaining notes are on the crystal's structure and ground state.", "A real form can lie above another if it is made at high pressure or temperature. DFT can also misrank two forms, as r²SCAN puts rutile above anatase, and hcp Co above bcc."], "caution": "Some of these results are doubtful; see the notes after them.", "structure": {"cell": {"a": 12.064, "b": 13.185, "c": 11.221}, "sites": [["Mo", "4c", 0, 0.1462, 0.25], ["Mo", "8f", 0, 0.3202, 0.13], ["Mo", "8g", 0.1881, 0.3788, 0.25], ["Mo", "16h", 0.1898, 0.2071, 0.1302], ["Se", "4c", 0, 0.4879, 0.25], ["Se", "8f", 0, 0.1495, 0.019], ["Se", "8g", 0.1442, 0.763, 0.25], ["Se", "8g", 0.1779, 0.0395, 0.25], ["Se", "16h", 0.1735, 0.3803, 0.0195]], "relaxed_in": "r²SCAN", "starting_structure": "a calculated one from the Materials Project", "slab": {"atoms": 80, "thickness_A": 13.2, "surface_cell": {"a": 11.22, "b": 12.06, "gamma": 90.0}}}, "values": {"surface_energy_J_per_m2": 0.2, "work_function_eV": 5.39, "tensile_surface_stress_averaged_over_directions_N_per_m": 0.2, "outer_atoms_move_out_from_slab_middle_A": {"Se": 0.05}}, "ground_state": {"method": "r²SCAN", "program": "dft", "energy_above_hull_meV_per_atom": 60, "magnetic_order": "antiferromagnetic", "kind_of_order_is_decided_in_this_method": false}, "notes_on_the_results": {"notes": ["The slab loses the crystal's weak moments, of up to 0.17 μB, so its energy is counted from the crystal without them. A run can lose moments even where they would lower its energy, so a slab with moments may be lower.", "The atoms of so soft a crystal can stay where the learned potential left them, with forces under the limit, so the outer atoms' moves are unsure.", "The remaining notes are on the crystal's structure and ground state.", "Another structure of this formula, a measured one (COD 4327371) in space group P6_3/m, lies 8 meV per atom below the crystal.", "The magnetic order is undecided, since the lowest states are too close to rank with confidence. DFT often gives a metal weak moments that the real one lacks, so this one's may not be real."]}, "run_times": {"this_property": ["The learned potential PET-OMat, first guess at the structure, which DFT may not use (40 atoms): 9 s on 4 vCPUs (AMD EPYC).", "The learned potential PET-OMat, screening and relaxations of candidate slabs, 3 runs (at most 96 atoms): from 62 s (1 face) to 4.8 min (7 faces) on 16 vCPUs (AMD EPYC), summing to 7.6 min.", "r²SCAN relaxation in a fixed cell, 6 runs (spin-polarised, cell with vacuum): from 4.3 min (40 atoms, 25 k-points, 10 steps) to 47 min (80 atoms, 20 k-points, 15 steps) on 16 vCPUs, summing to 1.7 h.", "r²SCAN single point, 12 runs: from 66 s (40 atoms, 250 k-points) to 14 min (80 atoms, 35 k-points, spin-polarised, cell with vacuum) on 16 vCPUs (AMD EPYC), summing to 59 min.", "Together these used 45 vCPU-hours.", "These runs were for 4 cuts of its faces together."]}}